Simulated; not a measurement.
{"formula": "ZnH2SBr2", "space_group": "Cmc2_1", "property": "refractive index and optical absorption", "method": {"name": "r²SCAN+rVV10 by independent particles, moved to HSE06's gap, without excitons, local fields, phonons or spin–orbit coupling", "program": "dft", "known_error": "In our tests on 54 crystals with direct gaps over 1.2 eV, it missed the refractive index measured below the gap by 3% on average, while Abbe numbers were about a quarter too high, and absorption near the edge was often only half the measured."}, "notes": ["Local fields would lower the index and the absorption most for light polarised perpendicular to its chains.", "The remaining notes are on the crystal's structure and ground state.", "The gap in r²SCAN+rVV10 is typically 20 to 30% too narrow, by our tests."], "caution": "The crystal's structure or ground state is in some doubt; see the notes after the results.", "values": {"refractive_index_at_long_wavelengths": 1.88, "electronic_permittivity": 3.53, "refractive_index_at_589_nm": 1.93, "refractive_index_at_589_nm_by_polarisation": {"along a": 1.94, "along b": 1.98, "along c": 1.87}, "birefringence_at_long_wavelengths": 0.089, "birefringence_at_589_nm": 0.101, "abbe_number": 24, "onset_of_direct_absorption_at_1_per_μm_eV": 4.24, "onset_above_band_gap_eV": 0.22, "onset_of_direct_absorption_at_10_per_μm_eV": 4.63, "direct_absorption_at_589_nm_per_μm": 0, "efficiency_of_an_ideal_solar_cell_0.5_μm_thick_by_direct_absorption_percent": 0.0}, "structure": {"cell": {"a": 13.178, "b": 5.239, "c": 7.783}, "sites": [["Zn", "4a", 0, 0.303, 0], ["H", "8b", 0.0746, 0.1751, 0.3584], ["S", "4a", 0, 0.0265, 0.2824], ["Br", "8b", 0.1518, 0.5204, 1.0231]], "relaxed_in": "r²SCAN+rVV10", "starting_structure": "a calculated one from the Alexandria database"}, "ground_state": {"method": "r²SCAN+rVV10", "program": "dft", "energy_above_hull_meV_per_atom": 80, "magnetic_order": "none"}, "notes_on_the_results": {"notes": ["Every transition is moved up by 0.73 eV, which makes the least direct gap 4.02 eV, as in HSE06. That is also its band gap.", "The transition across r²SCAN+rVV10's least direct gap, at Γ, is weak: its Kane energy 2|p|²/m is 0.02 eV, as a mean over polarisations (0.07 along a, 0.00 along b and 0.00 along c). The first transition at that point whose mean Kane energy is 1 eV or more lies 0.20 eV higher.", "Some polarisation reaches 1 per μm at 4.20 eV, and at 4.49 eV all of them do, a spread of 0.29 eV. By axis, it is first reached at 4.49 eV along a, 4.35 eV along b and 4.20 eV along c.", "Up to 11 eV, the mean ε₂, smoothed by 0.1 eV, has peaks of 5.7 at 6.7 eV and 4.6 at 7.7 eV.", "The onsets share the error of HSE06's gap. In our tests on crystals other than halides to which it gave 4 to 6 eV, HSE06 missed 14 measured band gaps by 0.4 eV on average, nearly always too narrow, and 28 edges of absorption by as much, either way.", "The remaining notes are on the crystal's structure and ground state.", "The crystal's relaxation moved far from the starting structure."]}, "run_times": {"this_property": ["HSE06 single point with band energies, 2 runs (12 atoms, 32 k-points, bands at 1 k-point): 16 s each on 16 vCPUs (Intel Xeon).", "r²SCAN+rVV10 single point with independent-particle optics (12 atoms, 72 k-points, 36-point k-mesh for the optics, 85 bands, k·p interpolation between the k-points): 63 s on 4 vCPUs (Intel Xeon).", "r²SCAN+rVV10 single point with independent-particle optics (12 atoms, 72 k-points, 1 k-point for the optics, 24 empty bands): 41 s on 4 vCPUs (Intel Xeon).", "Together these used 15 vCPU-minutes."]}}